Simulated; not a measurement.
{"formula": "YTa2CrC4", "space_group": "Cmcm", "property": "plasma frequency and Fermi velocity", "method": {"name": "r²SCAN", "program": "The DFT code and BoltzTraP2 26.3.1", "known_error": "In our tests on 28 metals, its plasma frequencies missed the measured ones by 13% in the median and were mostly too high, most of all in the magnets Fe and FeSn, at 1.7 and 2.6 times the measured."}, "notes": ["BoltzTraP2 interpolated the bands from 513 irreducible k-points. The sums over the Fermi surface are at 300 K, without spin–orbit coupling. The plasma frequency is Drude's, unscreened. All electrons are taken to have one mean free path λ, which isn't calculated. Correlations that make electrons heavier are left out.", "These are the figures of the magnetic order that is given, and can change much with that order.", "The remaining notes are on the crystal's structure and ground state.", "r²SCAN puts the magnetic metals Cr, Fe and Co too low in energy beside many of their compounds, so one that has been made can seem unstable, most of all where that element is among its competing phases.", "r²SCAN can give a metal moments that are too large, or that the real one lacks, and can choose the wrong order."], "values": {"plasma_frequency_eV": 3.13, "rms_fermi_velocity_1e5_m_per_s": 4.29, "resistivity_times_mean_free_path_1e-16_ohm_m2": 23.6, "lowest_plasma_frequency_eV": 1.95, "highest_plasma_frequency_eV": 3.95, "resistivity_times_mean_free_path_along_best_axis_1e-16_ohm_m2": 14.8, "resistivity_times_mean_free_path_along_worst_axis_1e-16_ohm_m2": 55.4}, "structure": {"cell": {"a": 3.202, "b": 11.041, "c": 10.956}, "sites": [["Y", "4c", 0, 0.1025, 0.25], ["Ta", "8f", 0, 0.37, 0.0417], ["Cr", "4c", 0, 0.8353, 0.25], ["C", "4a", 0, 0, 0], ["C", "4c", 0, 0.4295, 0.25], ["C", "8f", 0, 0.2639, 0.6159]], "relaxed_in": "r²SCAN", "starting_structure": "a calculated one from the Alexandria database"}, "ground_state": {"method": "r²SCAN", "program": "dft", "energy_above_hull_meV_per_atom": 51, "magnetic_order": "antiferromagnetic"}, "notes_on_the_results": {"notes": ["The plasma frequency is 3.95 eV along a, 3.15 along b and 1.95 along c, with a root mean square of 3.13. On their own k-mesh, these sums have 0.25 states per eV and atom at the Fermi level.", "The resistivity times λ is 14.8 × 10⁻¹⁶ Ω m² along a, 24.0 along b and 55.4 along c, with a harmonic mean of 23.6."]}, "run_times": {"this_property": ["r²SCAN single point with band energies, 5 runs (16 atoms, 450 k-points, spin-polarised): from 32 s (bands at 218 k-points) to 49 s (bands at 320 k-points) on 16 vCPUs (AMD EPYC), summing to 3.5 min.", "BoltzTraP2, band interpolation and Boltzmann transport, 3 runs (16 atoms): from 9 s (12 bands, 218 irreducible k-points) to 10 s (10 bands, 96 irreducible k-points) on 4 vCPUs (Intel Xeon), summing to 28 s.", "Together these used 57 vCPU-minutes."]}}